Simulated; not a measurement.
{"formula": "CaTe2", "space_group": "Pa-3", "property": "point defect", "of": {"defect": "O on Te's site"}, "method": {"name": "r²SCAN+rVV10 supercell at one k-point, searched from several starting structures in PBEsol, corrected for its size, and set against HSE06's band edges", "program": "VASP 6.6.1, with our DFT code for the band edges and the permittivity, and pydefect 0.10.1 for the correction"}, "notes": ["Charges from +2 to −2 were calculated, in a supercell of 48 atoms whose images lie 13.0 Å apart. There, at one mean-value k-point, away from Γ, VASP relaxed 16 defect structures with PBEsol, and then, with r²SCAN+rVV10, the best at each charge that the defect held. A relaxation stops, often at its first step in the second functional, once it is predicted to gain under 4 meV more in the first or 8 meV in the second, and that gain is counted. One that runs out of steps may have up to 50 meV left. The size correction (after Kumagai and Oba) uses a static permittivity of 8.9.", "The remaining notes are on the crystal's structure and ground state.", "The gap in r²SCAN+rVV10 is typically 20 to 30% too narrow, by our tests.", "With spin–orbit coupling a gap in r²SCAN+rVV10 is usually too narrow, so it needn't be nearer the real one than the gap without."], "caution": "Some of these results are doubtful; see the notes after them.", "values": {"host_band_gap_eV": 2.59, "stable_charges": [0, -1, -2], "transition_levels": [{"charges": "0/-1", "above_valence_band_eV": 1.28, "below_conduction_band_eV": 1.31}, {"charges": "-1/-2", "above_valence_band_eV": 1.3, "below_conduction_band_eV": 1.29}], "formation_energy_with_fermi_level_at_valence_band_top_eV": {"0": 1.57, "-1": 2.86, "-2": 4.16}, "formation_energy_with_fermi_level_in_mid_gap_eV": 1.56, "growth_for_these_energies": {"favours_the_defect": "most", "chemical_potentials_from_elements_at_0_K_eV": {"O": -2.71, "Te": 0.0}, "in_equilibrium_with": ["the phases into which the crystal would decompose, in its place", "solid CaTe from the Materials Project", "solid CaO from the Materials Project"]}, "unpaired_electrons": {"0": 0, "-1": 1, "-2": 0}, "capture_of_a_carrier": {"charge_before": -2, "captures": "hole", "zero_phonon_line_eV": 1.3, "relaxation_energy_eV": 0.47, "mean_phonon_energy_meV": 5, "huang_rhys_factor": 96.5, "classical_barrier_to_nonradiative_capture_eV": 0.37, "emission_peak_if_radiative_eV": 0.83, "emission_width_at_300_K_eV": 0.37}}, "structure": {"cell": {"a": 7.522}, "sites": [["Ca", "4a", 0, 0, 0], ["Te", "8c", 0.3937, 0.3937, 0.3937]], "relaxed_in": "r²SCAN+rVV10", "starting_structure": "a guess, made by putting other elements into another crystal's structure, and relaxing or resizing it with learned potentials"}, "ground_state": {"method": "r²SCAN+rVV10", "program": "our DFT code", "energy_above_hull_meV_per_atom": 86, "magnetic_order": "none"}, "notes_on_the_results": {"notes": ["Aligned by the mean electrostatic potential, HSE06's valence-band top lies 0.31 eV below r²SCAN+rVV10's, and its conduction-band bottom 0.26 eV above r²SCAN+rVV10's, whose gap is 2.02 eV with the supercell's settings. These values leave out spin–orbit coupling, which narrows the ground state's gap by 0.12 eV. Unless it is said below, a deep level stays put while those edges move, so its depth changes by that edge's shift.", "At a charge of 0, it has 1 Te at 2.09 Å and 3 Ca at 2.41 Å, where Te had 1 Te at 2.77 Å and 3 Ca at 3.17 Å, and 3 Ca atoms have moved 0.8 Å towards the defect's site. At a charge of −1, with one unpaired electron and 89% of the atoms' spin on one Te and one O, it has 3 Ca at 2.22 Å and 1 Te at 2.83 Å, where Te had 1 Te at 2.77 Å and 3 Ca at 3.17 Å, and lies 0.4 Å off the site, and 3 Ca atoms have moved 0.9 Å towards the defect's site. At a charge of −2, it has 3 Ca at 2.16 Å, where Te had 1 Te at 2.77 Å and 3 Ca at 3.17 Å (of which 1 Te is now 3.45 Å away), and lies 1.1 Å off the site, and 3 Ca atoms have moved 0.9 to 1.0 Å towards the defect's site.", "These energies put the crystal 86 meV per atom above its competing phases of other formulas, so it is taken as level with them, which narrows the chemical potentials' range or fixes them.", "At a charge of −2 the defect can capture a hole from the valence-band top, which frees 1.30 eV. The atoms then move, by 8.9 amu^½ Å in mass-weighted distance, and give 0.47 eV to phonons, so the emission peaks at 0.83 eV. Of that relaxation, 0.08 eV is the correction for the cell's size, mostly for the ions' polarisation beyond it. The motion and its forces are only those within the cell. By the forces that set off that motion, the phonons' mean energy is 5 meV, and so the Huang–Rhys factor is 96. That makes the band 0.11 eV wide at half its height in the cold, and 0.37 eV at 300 K. The two states' parabolas cross 0.37 eV up, which is the classical barrier to capture without light. Any error in HSE06's gap passes into these energies. Stiff modes rule the phonons' mean energy, so the Huang–Rhys factor is a lower bound. In our tests in GaN, this method's emission peaks were 0.15 to 0.9 eV too low.", "O₂ is taken as no richer than at 1000 K and 1 bar, and all else is at 0 K. With the Fermi level less than 0.51 eV below the conduction-band bottom its energy is below zero, so it would form until it had pushed the Fermi level back. No growth is in equilibrium with so unstable a crystal. Its own atoms' chemical potentials are on average 0.09 eV higher than those that are used, and one element's may be many times that, which would shift the formation energies, but not the levels.", "The charge −1 is stable by only 0.01 eV, which is within this method's error, so it may not be stable at all. An electron that might trap itself beside it wasn't sought. Only the nearest neighbours are listed, so longer bonds may be left out. HSE06 often makes so wide a gap too narrow, by a few tenths of an eV or, in the widest, by over 2 eV, so levels may lie further from one edge or both than is given, and one just inside the true gap may be missed. The edges' error also passes into the formation energies of charged states, and of those with a shallow or localised carrier.", "The remaining notes are on the crystal's structure and ground state.", "Another structure of this formula, one built by analogy with a form of BaTe₂, in space group I4/mcm, lies 40 meV per atom below the crystal."], "on_the_method": {"known_error": "This sort of defect wasn't checked systematically, but donors' levels deeper than 0.1 eV were 0.4 eV from measured ones on average, and anion vacancies' 0.6 eV; formation energies were 0.5 eV off for Schottky and Frenkel pairs, nearly all in halides, and a like calculation of neutral oxygen vacancies was 0.8 eV off."}}, "run_times": {"this_property": ["Our DFT code, r²SCAN single point, 2 runs (12 atoms): 3 s (3×3×3 k-mesh) and 4 s (5×5×5 k-mesh) on 4 vCPUs (AMD EPYC).", "Our DFT code, r²SCAN single point with band energies, 4 runs (12 atoms): from 5 s (3×3×3 k-mesh, bands at 17 k-points) to 7 s (54 k-points, bands at 4 k-points) on 4 vCPUs, summing to 25 s.", "Our DFT code, HSE06 single point with band energies (12 atoms, 3×3×3 k-mesh, bands at 3 k-points): 71 s on 16 vCPUs (Intel Xeon).", "Our DFT code, r²SCAN DFPT Γ-point phonons, permittivity and Born charges with their ground state (12 atoms, 32 k-points, further k-points of its own for the field's response): 58 s on 16 vCPUs (Intel Xeon).", "pydefect, finite-size charge corrections, 17 runs: 1 to 3 s each on 4 vCPUs (AMD EPYC), summing to 38 s.", "Its runs, timed or not, include those on the perfect crystal, and any on an element, but not those behind its hull of competing phases."]}}